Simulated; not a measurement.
{"formula": "CdSiO3", "space_group": "P2_1/c", "property": "Bader charges", "method": {"name": "r²SCAN, with Bader's analysis of the density", "program": "our DFT code", "known_error": "In our tests on over 100 crystals, our DFT code's and VASP's mean charges of an element differed by 0.01 e in the median, and by about 0.3 e at most, in perchlorates, where our DFT code's match a calculation with all the electrons."}, "notes": ["Sites are numbered by element in the order of the structure's list, and are given only where an element's atoms differ by 0.05 e or more.", "A Bader charge is not an oxidation state: in a salt it's usually smaller, and in an alloy it also counts how the atoms share the space.", "Our own script averages the atoms' charges, and gives any maximum of the density on a bond between two like atoms of a non-metal or metalloid to those atoms.", "The remaining notes are on the crystal's structure and ground state.", "The gap in r²SCAN is typically 20 to 30% too narrow, by our tests."], "values": {"mean_charges_e": {"Cd": 1.4, "Si": 3.32, "O": -1.57}, "charges_of_unlike_sites_e": {"O1": -1.51, "O2": -1.51, "O3": -1.53, "O4": -1.52, "O5": -1.7, "O6": -1.53, "O7": -1.53, "O8": -1.67, "O9": -1.67}, "mean_basin_volumes_Å3": {"Cd": 14.8, "Si": 2.8, "O": 15.3}}, "structure": {"cell": {"a": 6.977, "b": 7.279, "c": 15.084, "beta": 94.83}, "sites": [["Cd", "4e", 0.0121, 0.1241, 0.2485], ["Cd", "4e", 0.2506, 0.6282, 0.5996], ["Cd", "4e", 0.2538, 0.1203, 0.6017], ["Si", "4e", 0.2385, 0.1615, 0.91], ["Si", "4e", 0.2393, 0.5891, 0.9103], ["Si", "4e", 0.4536, 0.6238, 0.3014], ["O", "4e", 0.0425, 0.1239, 0.8463], ["O", "4e", 0.0419, 0.6291, 0.8486], ["O", "4e", 0.2261, 0.1198, 0.0132], ["O", "4e", 0.2309, 0.6289, 0.0145], ["O", "4e", 0.2984, 0.1243, 0.4003], ["O", "4e", 0.3049, 0.6242, 0.2136], ["O", "4e", 0.3173, 0.1254, 0.2044], ["O", "4e", 0.415, 0.6979, 0.8664], ["O", "4e", 0.4155, 0.0548, 0.8657]], "relaxed_in": "r²SCAN", "starting_structure": "a measured one from the Crystallography Open Database"}, "ground_state": {"method": "r²SCAN", "program": "our DFT code", "energy_above_hull_meV_per_atom": 0, "magnetic_order": "none"}, "run_times": {"this_property": ["Our DFT code, r²SCAN single point with Bader charges (60 atoms, 60 k-points): 28 s on 16 vCPUs (AMD EPYC)."]}}